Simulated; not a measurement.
{"formula": "BaSn2O3", "space_group": "C2/c", "property": "point defect", "of": {"defect": "O vacancy", "site": ["O", "4e", 0, 0.6283, 0.25]}, "method": {"name": "r²SCAN supercell at one k-point, searched from several starting structures in PBEsol, corrected for its size, and set against HSE06's band edges", "program": "VASP 6.6.1, with our DFT code for the band edges and the permittivity, and pydefect 0.10.1 for the correction", "known_error": "Seven anion vacancies' levels were 0.6 eV from measured ones on average; formation energies were 0.5 eV off for Schottky and Frenkel pairs, nearly all in halides, and a like calculation of neutral oxygen vacancies was 0.8 eV off."}, "notes": ["Charges from +2 to 0 were calculated, in a supercell of 48 atoms whose images lie 10.2 Å apart. There, at one mean-value k-point, away from Γ, VASP relaxed nine defect structures with PBEsol, and then, with r²SCAN, the best at each charge that the defect held. A relaxation stops, often at its first step in the second functional, once it is predicted to gain under 4 meV more in the first or 8 meV in the second, and that gain is counted. One that runs out of steps may have up to 50 meV left. The size correction (after Kumagai and Oba) uses a static permittivity of 11 to 32 by axis. Of three sites it is on the one that is lowest at a charge of +2, by 0.42 and 0.44 eV in PBEsol. Its other charges were started only there, and on another site its levels may differ.", "The remaining notes are on the crystal's structure and ground state.", "The gap in r²SCAN is typically 20 to 30% too narrow, by our tests."], "caution": "Some of these results are doubtful; see the notes after them.", "structure": {"cell": {"a": 5.69, "b": 10.822, "c": 8.15, "beta": 90.79}, "sites": [["Ba", "4e", 0, 0.0126, 0.25], ["Sn", "8f", 0.0063, 0.3238, 0.5065], ["O", "4e", 0, 0.6283, 0.25], ["O", "8f", 0.1341, 0.1419, 0.5191]], "relaxed_in": "r²SCAN", "starting_structure": "a calculated one from the Open Quantum Materials Database"}, "values": {"host_band_gap_eV": 1.73, "stable_charges": [2, 1, 0], "further_charges_may_be_stable": true, "transition_levels": [{"charges": "+2/+1", "above_valence_band_eV": 0.18, "below_conduction_band_eV": 1.54}, {"charges": "+1/0", "above_valence_band_eV": 0.57, "below_conduction_band_eV": 1.16}], "formation_energy_with_fermi_level_at_valence_band_top_eV": {"+2": -0.03, "+1": 0.15, "0": 0.72}, "formation_energy_with_fermi_level_in_mid_gap_eV": 0.72, "growth_for_these_energies": {"favours_the_defect": "most", "chemical_potentials_from_elements_at_0_K_eV": {"O": -3.16}, "in_equilibrium_with": ["the phases into which the crystal would decompose, in its place", "elemental Sn", "solid BaSnO₃ from the Materials Project", "solid Ba₄Sn₃O₁₀ (structure by analogy)"]}, "opposite_growth": {"chemical_potentials_from_elements_at_0_K_eV": {"O": -2.8}, "in_equilibrium_with": ["the phases into which the crystal would decompose, in its place", "elemental Sn", "solid SnO₂ from the Materials Project"], "adds_to_formation_energy_eV": 0.36}, "unpaired_electrons": {"+2": 0, "+1": 1, "0": 0}, "capture_of_a_carrier": {"charge_before": 1, "captures": "electron", "zero_phonon_line_eV": 1.16, "relaxation_energy_eV": 0.39, "mean_phonon_energy_meV": 49, "huang_rhys_factor": 7.9, "classical_barrier_to_nonradiative_capture_eV": 0.39, "emission_peak_if_radiative_eV": 0.77, "emission_width_at_300_K_eV": 0.38}}, "ground_state": {"method": "r²SCAN", "program": "our DFT code", "energy_above_hull_meV_per_atom": 83, "magnetic_order": "none"}, "notes_on_the_results": {"notes": ["Aligned by the mean electrostatic potential, HSE06's valence-band top lies 0.21 eV below r²SCAN's, and its conduction-band bottom 0.16 eV above r²SCAN's, whose gap is 1.36 eV with the supercell's settings. These values leave out spin–orbit coupling, which hardly changes the ground state's gap. Unless it is said below, a deep level stays put while those edges move, so its depth changes by that edge's shift.", "At a charge of +2, its 2 nearest Sn (at first 2.05 Å away) move about 0.65 Å outwards. At a charge of +1, with one unpaired electron and 60% of the atoms' spin on two Sn, its 2 nearest Sn (at first 2.05 Å away) move about 0.3 Å inwards. At a charge of 0, its 2 nearest Sn (at first 2.05 Å away) move about 0.3 Å inwards.", "These energies put the crystal 83 meV per atom above its competing phases of other formulas, so it is taken as level with them, which narrows the chemical potentials' range or fixes them.", "At a charge of +1 the defect can capture an electron from the conduction-band bottom, which frees 1.16 eV. The atoms then move, by 2.9 amu^½ Å in mass-weighted distance, and give 0.39 eV to phonons, so the emission peaks at 0.77 eV. Of that relaxation, 0.23 eV is the correction for the cell's size, mostly for the ions' polarisation beyond it. The motion and its forces are only those within the cell. By the forces that set off that motion, the phonons' mean energy is 49 meV, and so the Huang–Rhys factor is 7.9. That makes the band 0.32 eV wide at half its height in the cold, and 0.38 eV at 300 K. The two states' parabolas cross 0.39 eV up, which is the classical barrier to capture without light. Any error in HSE06's gap passes into these energies. Stiff modes rule the phonons' mean energy, so the Huang–Rhys factor is a lower bound. In our tests in GaN, this method's emission peaks were 0.15 to 0.9 eV too low.", "No run was made at a negative charge, since the search stops where PBEsol shows no level of the defect's own for more electrons, so such a state isn't ruled out. That near the valence-band top, and at so high a charge, (+2/+1) may not lie in the gap at all, given the error of the correction for the cell's size.", "O₂ is taken as no richer than at 1000 K and 1 bar, and all else is at 0 K. With the Fermi level less than 0.02 eV above the valence-band top its energy is below zero, so it would form until it had pushed the Fermi level back. No growth is in equilibrium with so unstable a crystal. Its own atoms' chemical potentials are on average 0.08 eV higher than those that are used, and one element's may be many times that, which would shift the formation energies, but not the levels.", "The level (+2/+1) lies inside r²SCAN's own valence band, and would leave the gap if it moved with that edge to HSE06's.", "The remaining notes are on the crystal's structure and ground state.", "The crystal's relaxation began in space group P-1 with 12 atoms in the primitive cell, and ended within 0.03 Å of the higher symmetry of space group C2/c."]}, "run_times": {"this_property": ["Our DFT code, r²SCAN single point (12 atoms, 48 k-points): 12 s on 4 vCPUs (AMD EPYC).", "Our DFT code, r²SCAN single point (12 atoms, 168 k-points): 12 s on 16 vCPUs (AMD EPYC).", "Our DFT code, HSE06 single point with band energies (12 atoms, 75 k-points, bands at 6 k-points): 6.8 min on 16 vCPUs (AMD EPYC).", "Our DFT code, r²SCAN single point with band energies (12 atoms, 80 k-points, bands at 4 k-points): 19 s on 4 vCPUs (AMD EPYC).", "Our DFT code, r²SCAN DFPT Γ-point phonons, permittivity and Born charges with their ground state (12 atoms, 75 k-points, further k-points of its own for the field's response): 69 s on 16 vCPUs (AMD EPYC).", "Our DFT code, r²SCAN DFPT Γ-point phonons with their ground state (12 atoms, 252 k-points): 1.8 min on 16 vCPUs (AMD EPYC).", "pydefect, finite-size charge corrections, 9 runs: 2 to 3 s each on 4 vCPUs (AMD EPYC), summing to 22 s.", "Its runs, timed or not, include those on the perfect crystal, and any on an element, but not those behind its hull of competing phases."]}}